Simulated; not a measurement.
{"formula": "Nb7S8", "space_group": "P3m1", "property": "surface energy and work function", "of": {"face": "(1 0 -1 1)", "terminations": ["S, with Nb3S at 0.71 Å beneath it as cut", "S, with 2 S at 1.42 Å beneath it as cut"]}, "method": {"name": "r²SCAN on a slab", "program": "dft", "known_error": "In our r²SCAN tests, work functions were 0.2 eV too low on average and up to 0.7 (37 faces of 16 crystals), and five elements' mean surface energies within 21% of measurement; compounds' are untested."}, "notes": ["The surface stress is rough: in our test on one face of a metal, it went from 0.8 to 1.9 N/m with the mesh and the thickness.", "The cut isn't flat, but goes round some atoms.", "The cut breaks 18.7 Nb–S (2.49 to 2.63 Å) and 8.5 Nb–Nb (3.24 to 3.41 Å) bonds per nm², for the two new faces together.", "The slab's two sides differ, so its energy and stress are their means, and any pair of numbers is in the order of the terminations.", "The slab is bare and stoichiometric. A learned potential (PET-OMat) chose its cut and starting positions, from which r²SCAN relaxed it, with its middle held. A reconstruction may have been missed, and no other thickness was tried."], "caution": "The crystal's structure or ground state is in some doubt; see the notes after the results.", "structure": {"cell": {"a": 6.782, "c": 6.372}, "sites": [["Nb", "1a", 0, 0, 0], ["Nb", "3d", 0.473, 0.527, 0.4922], ["Nb", "3d", 0.526, 0.474, 0.9913], ["S", "1b", "1/3", "2/3", 0.2005], ["S", "1c", "2/3", "1/3", 0.6973], ["S", "3d", 0.1636, 0.8364, 0.7522], ["S", "3d", 0.8376, 0.1624, 0.259]], "relaxed_in": "r²SCAN", "starting_structure": "a calculated one from the Materials Project", "slab": {"atoms": 45, "thickness_A": 13.0, "surface_cell": {"a": 6.78, "b": 9.31, "gamma": 68.6}}}, "values": {"mean_surface_energy_J_per_m2": 0.97, "work_function_eV": [3.69, 4.33], "mean_tensile_surface_stress_averaged_over_directions_N_per_m": 1.6, "outer_atoms_move_out_from_slab_middle_A": [{"S": -0.05}, {"S": -0.01}]}, "ground_state": {"method": "r²SCAN", "program": "dft", "energy_above_hull_meV_per_atom": 54, "magnetic_order": "none", "kind_of_order_is_decided_in_this_method": false}, "notes_on_the_results": {"notes": ["Another cut of this face gives 0.87 J/m², as the mean of its two sides.", "The remaining notes are on the crystal's structure and ground state.", "The magnetic order is undecided, since the lowest states are too close to rank with confidence."]}, "run_times": {"this_property": ["The learned potential PET-OMat, first guess at the structure, which DFT may not use (15 atoms): 9 s on 4 vCPUs (AMD EPYC).", "The learned potential PET-OMat, screening and relaxations of candidate slabs, 3 runs (at most 112 atoms): from 2.5 min to 3.4 min (both of those: 1 face) on 16 vCPUs, summing to 8.6 min.", "r²SCAN relaxation in a fixed cell, 4 runs (36 k-points, cell with vacuum): from 39 s (30 atoms, 5 steps) to 2.1 min (45 atoms, 10 steps) on 16 vCPUs (AMD EPYC), summing to 5.1 min.", "r²SCAN single point (45 atoms, 64 k-points, cell with vacuum): 5 s on one H100 GPU.", "r²SCAN single point, 4 runs: from 14 s (15 atoms, 704 k-points) to 58 s (15 atoms, 1,024 k-points) on 16 vCPUs, summing to 2.1 min.", "r²SCAN single point, 2 runs: 2.7 min (15 atoms, 864 k-points) and 4.3 min (45 atoms, 64 k-points, cell with vacuum) on 4 vCPUs.", "Together these used 4.7 vCPU-hours and 5 s of an H100.", "These runs were for 4 cuts of its faces together."]}}